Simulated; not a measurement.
{"formula": "LaZn3As3", "space_group": "Pnma", "property": "refractive index and optical absorption", "method": {"name": "r²SCAN by independent particles, moved to HSE06's gap, without excitons, local fields, phonons or spin–orbit coupling", "program": "dft", "known_error": "In our tests on 54 crystals with direct gaps over 1.2 eV, it missed the refractive index measured below the gap by 3% on average, while Abbe numbers were about a quarter too high, and absorption near the edge was often only half the measured."}, "notes": ["r²SCAN misplaces the f levels of La, so the transitions from or to them are unreliable."], "caution": "Some of these results are doubtful; see the notes after them.", "values": {"refractive_index_at_long_wavelengths": 3.88, "electronic_permittivity": 15.0, "refractive_index_at_589_nm": 4.68, "refractive_index_at_589_nm_by_polarisation": {"along a": 4.94, "along b": 4.54, "along c": 4.56}, "birefringence_at_long_wavelengths": 0.171, "birefringence_at_589_nm": 0.398, "abbe_number": null, "onset_of_direct_absorption_at_1_per_μm_eV": 0.97, "onset_above_band_gap_eV": 0.52, "onset_of_direct_absorption_at_10_per_μm_eV": 1.77, "direct_absorption_at_589_nm_per_μm": 23, "efficiency_of_an_ideal_solar_cell_0.5_μm_thick_by_direct_absorption_percent": 9.2}, "structure": {"cell": {"a": 12.613, "b": 4.1, "c": 11.563}, "sites": [["La", "4c", 0.1622, 0.25, 0.0602], ["Zn", "4c", 0.0511, 0.25, 0.7655], ["Zn", "4c", 0.2211, 0.25, 0.3485], ["Zn", "4c", 0.4339, 0.25, 0.9643], ["As", "4c", 0.138, 0.25, 0.5664], ["As", "4c", 0.3543, 0.25, 0.7634], ["As", "4c", 0.4139, 0.25, 0.382]], "relaxed_in": "r²SCAN", "starting_structure": "a measured one from the Crystallography Open Database"}, "ground_state": {"method": "r²SCAN", "program": "dft", "energy_above_hull_meV_per_atom": 0, "magnetic_order": "none"}, "notes_on_the_results": {"notes": ["Every transition is moved up by 0.11 eV, which makes the least direct gap 0.61 eV, as in HSE06. The band gap in HSE06 is 0.44 eV, and without phonons nothing is absorbed between the two.", "The transition across r²SCAN's least direct gap, at Γ, is weak: its Kane energy 2|p|²/m is 0.02 eV, as a mean over polarisations (0.07 along a, 0.00 along b and 0.00 along c). The first transition at that point whose mean Kane energy is 1 eV or more lies 0.65 eV higher.", "Direct absorption that is under 1 per μm, but can still matter in a thick piece, begins at the least direct gap of 0.61 eV.", "Some polarisation reaches 1 per μm at 0.88 eV, and at 1.02 eV all of them do, a spread of 0.14 eV. By axis, it is first reached at 0.88 eV along a, 1.02 eV along b and 1.00 eV along c.", "Up to 8 eV, the mean ε₂, smoothed, has a peak of 22 at 3.1 eV.", "Light of 589 nm lies above the direct gap, so the index there is the real part of a complex one, which we haven't tested and which can change fast with the wavelength. The mean index rises by 0.0145 from 656 to 486 nm, for an Abbe number of 253.6, which doesn't count, since the crystal absorbs at or near those wavelengths.", "Sunlight (AM1.5G) offers 66.8 mA/cm² above the band gap of 0.44 eV, of which a film 500 nm thick on a mirror, with no reflection at its front, absorbs 53.2 by direct transitions. With only the radiative loss of a perfect absorber with that gap, a film's efficiency would be 9.2%.", "Spin–orbit coupling, which is left out, narrows the band gap by 0.06 eV, and may move the onsets by as much.", "The onsets share the error of HSE06's gap. In our tests on 27 semiconductors to which it gave under 1 eV, HSE06 missed the measured gap by 0.2 eV on average.", "The remaining notes are on the crystal's structure and ground state.", "In r²SCAN, a gap as narrow as this crystal's is often half the real one, or less."]}, "run_times": {"this_property": ["HSE06 single point with band energies (28 atoms, 24 k-points, bands at 3 k-points): 48 s on 32 vCPUs (AMD EPYC).", "r²SCAN single point with independent-particle optics, 2 runs (28 atoms, 81 k-points): 36 s (1 k-point for the optics, 82 empty bands) and 16 min (161 empty bands) on 16 vCPUs (AMD EPYC).", "Together these used 4.8 vCPU-hours."]}}